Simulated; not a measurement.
{"material": "RhGe on AlGaN₂(10-10)", "family": "contacts to nitride semiconductors", "design": {"semiconductor": "AlGaN2", "face": "(10-10)", "contact": "RhGe"}, "name": "RhGe on AlGaN₂(10-10)", "semiconductor": "AlGaN2", "semiconductor_face": "(10-10)", "contact": "RhGe", "contact_structure": "MnP type", "contact_space_group": "Pnma", "spin": "none, so any magnetic order is left out", "terminating_element": null, "segregated_element": null, "method": "Periodic cells of alternating semiconductor and contact, each with two interfaces and its own orientation of the contact, which takes the strain. The learned potential PET-MAD chose each cell's endings and arrangement. Our DFT code then relaxed all but the semiconductor's middle in r²SCAN (PAW, 480 eV). A barrier joins r²SCAN's Fermi level to the bulk's HSE06 band edges through the electrostatic potential in that middle, with spin–orbit coupling in the valence edge. It is the named face's, and the interface energy is the mean of that face's and the opposite one's. The interface energy is against the bulk semiconductor and the strained contact, whose strain energy is the learned potential's, at the chemical potentials given, which are in the middle of any range that is left free, and against the pure element for any added atoms. That with no reservoir has each cell at the potentials that favour it least, of those that the two crystals allow with the difference between the two mixed elements held as given. A relaxation has settled once its forces are under 0.12 eV/Å and the next step promises under 0.03 eV, or once they are under 0.35 eV/Å and two steps have gained under 0.03 eV.", "check_against_measurements": {"summary": "This method failed its comparison with measurements on such contacts. Against published electron barriers of 13 contacts on GaN and AlN, it was 1.16 eV off (root mean square), though studies of n-type and p-type layers differ by more than that among themselves. Within one study, the difference between two contacts was 1.00 eV off, which is worse than the 0.42 eV of predicting none. AlGaN₂, BN, most compounds and interface energies are unchecked. That comparison came before the search was made to favour stoichiometric faces, and a rerun of most of its cases was still worse than predicting none. The calculated gaps of GaN and AlN are 3.15 and 5.61 eV, against a measured 3.43 (Liu et al., MRS Proceedings) and 6.02 (Physical Review B 82, 075208, 2010). So these values are this method's, and aren't known to be a real contact's.", "properties": {}}, "notes": ["with one cell, the barrier is that of the arrangement found, and another search could give a different one", "this face is nonpolar, but the ordered crystal's two sides differ, so the barrier is one side's, and is rough, as the potential's slope in the semiconductor's middle is followed in a straight line to the face", "every interface is clean and at 0 K; the search lets the outer 3 to 4 Å of each crystal mix, which for a reactive metal can take up most or all of the contact, as that may be only 11 Å thick", "the search is short and can miss the lowest arrangement, and the barriers have no image lowering or band bending", "the k-mesh is shifted to leave out the zone's centre, so states at a band's very edge aren't sampled; a negative barrier means that the Fermi level lies in the band, and its size is rough", "VASP supplied the band edges' small steps from the k-mesh to the true extrema, and the spin–orbit shift", "the two mixed elements' chemical potentials differ as the energies of formation of AlN and GaN do, or as nearly as the contact allows", "in choosing the cells, any more or less N than a stoichiometric face has was priced at whichever end of the semiconductor's range of chemical potentials favours it least", "AlGaN₂ is an ordered crystal, which stands for the alloy with equal parts"], "caution": "Some of these results are doubtful; see the notes after them.", "electron_barrier_eV": 1.5, "hole_barrier_eV": 2.68, "hse06_band_gap_eV": 4.18, "interface_energy_J_per_m2": 2.19, "interface_energy_with_no_reservoir_J_per_m2": 2.53, "values_are": "means over the cells", "cells_without_a_result": 0, "barrier_standard_error_eV": 0.27, "barrier_standard_error_is": "from the 0.27 eV by which such a contact's cells usually scatter", "chemical_potentials_against_the_elements_eV": {"Al": -2.6, "Ga": -0.65, "N": -0.65, "Rh": -0.56, "Ge": -0.56}, "cells": [{"contact_face": "(100)", "contact_strains_percent": [2.3, -2.1], "area_angstrom2": 64.1, "formula": "Al36Ga36Ge35N72Rh30", "electron_barrier_eV": 1.5, "hole_barrier_eV": 2.68, "interface_energy_J_per_m2": 2.19, "rough_electron_barrier_at_the_opposite_face_eV": 1.59, "k_mesh": [4, 4, 1], "largest_force_eV_per_angstrom": 0.023, "relaxation_settled": true, "thickest_mixed_layer_angstrom": 0.0, "contact_atoms": 65, "contact_atoms_over_3.6_angstrom_from_the_semiconductors": 49, "structure_from_the_learned_potential": {"lattice_angstrom": [[6.291, 0.0, 0.0], [0.0, 10.195, 0.0], [-2.199, -2.906, 40.728]], "species": ["Ge", "Ge", "Ge", "Rh", "Rh", "Rh", "Rh", "Rh", "Ge", "Rh", "Ge", "Ge", "Ge", "Ge", "Al", "Al", "N", "N", "N", "Al", "N", "Al", "N", "N", "Ga", "N", "Ga", "Ga", "Ga", "N", "Al", "N", "N", "N", "Al", "Al", "N", "Al", "N", "N", "N", "N", "Ga", "Ga", "Ga", "Ga", "Al", "N", "Al", "N", "Al", "N", "Al", "N", "Ga", "N", "Ga", "N", "Ga", "N", "Ga", "N", "Al", "N", "Al", "N", "Al", "N", "Al", "N", "Ga", "N", "Ga", "N", "Ga", "N", "Ga", "N", "Al", "N", "Al", "N", "Al", "N", "Al", "N", "Ga", "N", "Ga", "N", "Ga", "N", "Ga", "N", "Al", "N", "Al", "N", "Al", "N", "Al", "N", "Ga", "N", "Ga", "N", "Ga", "N", "Ga", "N", "Al", "N", "Al", "N", "Al", "N", "Al", "N", "Ga", "N", "Ga", "N", "Ga", "N", "Ga", "N", "Al", "Al", "Al", "Al", "N", "N", "N", "N", "N", "N", "Ga", "Ga", "N", "N", "Ga", "Ga", "Al", "Al", "N", "Al", "Al", "N", "N", "N", "N", "N", "N", "Ga", "N", "Ga", "Ga", "Ga", "Ge", "Ge", "Ge", "Ge", "Ge", "Ge", "Rh", "Rh", "Rh", "Rh", "Rh", "Rh", "Ge", "Ge", "Ge", "Ge", "Ge", "Ge", "Rh", "Rh", "Rh", "Rh", "Rh", "Rh", "Ge", "Ge", "Ge", "Ge", "Ge", "Ge", "Rh", "Rh", "Rh", "Rh", "Rh", "Rh", "Ge", "Ge", "Ge", "Ge", "Ge", "Ge", "Rh", "Rh", "Rh", "Rh", "Rh", "Rh", "Ge", "Ge", "Ge"], "cartesian_positions_angstrom": [[0.738, 5.725, -15.833], [0.661, 9.218, -15.705], [0.852, 2.312, -15.653], [1.93, 7.46, -14.724], [4.744, 2.452, -14.669], [2.151, 4.158, -14.595], [4.634, 8.994, -14.633], [2.242, 0.492, -14.342], [6.079, 0.605, -13.692], [4.64, 5.536, -13.511], [0.027, 3.714, -13.355], [6.213, 7.504, -13.266], [2.984, 2.481, -13.1], [3.46, 7.631, -13.018], [3.096, 10.219, -11.418], [3.23, 5.08, -11.4], [0.011, 8.241, -11.405], [0.019, 3.281, -11.39], [3.135, 3.171, -11.336], [6.284, 10.139, -11.304], [3.186, 8.331, -11.3], [6.189, 5.176, -11.255], [1.593, 5.676, -10.529], [4.691, 0.569, -10.486], [4.752, 2.527, -10.489], [1.552, 0.571, -10.449], [1.589, 7.62, -10.459], [1.534, 2.544, -10.447], [4.746, 7.647, -10.366], [4.68, 5.706, -10.312], [1.581, 5.102, -8.637], [4.724, 3.187, -8.66], [1.567, 3.212, -8.65], [1.575, 8.294, -8.655], [4.706, 10.217, -8.616], [1.573, 10.19, -8.613], [4.729, 8.331, -8.6], [4.71, 5.078, -8.549], [6.289, 0.581, -7.732], [3.136, 0.581, -7.726], [0.013, 5.675, -7.721], [3.131, 5.675, -7.708], [3.142, 2.543, -7.729], [0.002, 2.544, -7.716], [3.145, 7.641, -7.708], [0.01, 7.642, -7.702], [3.145, 0.011, -5.893], [3.144, 8.312, -5.91], [3.14, 5.102, -5.885], [3.145, 3.208, -5.92], [-0.0, 0.01, -5.895], [0.003, 8.311, -5.907], [0.006, 5.104, -5.889], [-0.0, 3.21, -5.914], [1.573, 7.647, -4.994], [1.573, 5.681, -4.994], [1.573, 2.55, -4.994], [1.573, 0.584, -4.994], [4.718, 7.647, -4.994], [4.718, 5.681, -4.994], [4.718, 2.55, -4.994], [4.718, 0.584, -4.994], [4.718, 0.012, -3.178], [4.718, 8.314, -3.178], [4.718, 5.109, -3.178], [4.718, 3.217, -3.178], [1.573, 0.012, -3.178], [1.573, 8.314, -3.178], [1.573, 5.109, -3.178], [1.573, 3.217, -3.178], [3.145, 7.647, -2.27], [3.145, 5.681, -2.27], [3.145, 2.55, -2.27], [3.145, 0.584, -2.27], [0.0, 7.647, -2.27], [0.0, 5.681, -2.27], [0.0, 2.55, -2.27], [0.0, 0.584, -2.27], [0.0, 0.012, -0.454], [0.0, 8.314, -0.454], [0.0, 5.109, -0.454], [0.0, 3.217, -0.454], [3.145, 0.012, -0.454], [3.145, 8.314, -0.454], [3.145, 5.109, -0.454], [3.145, 3.217, -0.454], [4.718, 7.647, 0.454], [4.718, 5.681, 0.454], [4.718, 2.55, 0.454], [4.718, 0.584, 0.454], [1.573, 7.647, 0.454], [1.573, 5.681, 0.454], [1.573, 2.55, 0.454], [1.573, 0.584, 0.454], [1.573, 0.012, 2.27], [1.573, 8.314, 2.27], [1.573, 5.109, 2.27], [1.573, 3.217, 2.27], [4.718, 0.012, 2.27], [4.718, 8.314, 2.27], [4.718, 5.109, 2.27], [4.718, 3.217, 2.27], [0.0, 7.647, 3.178], [0.0, 5.681, 3.178], [0.0, 2.55, 3.178], [0.0, 0.584, 3.178], [3.145, 7.647, 3.178], [3.145, 5.681, 3.178], [3.145, 2.55, 3.178], [3.145, 0.584, 3.178], [3.145, 0.012, 4.994], [3.145, 8.314, 4.994], [3.145, 5.109, 4.994], [3.145, 3.217, 4.994], [0.0, 0.012, 4.994], [0.0, 8.314, 4.994], [0.0, 5.109, 4.994], [0.0, 3.217, 4.994], [1.574, 7.65, 5.895], [1.571, 5.685, 5.908], [1.573, 2.552, 5.893], [1.571, 0.587, 5.914], [4.717, 7.65, 5.89], [4.718, 5.686, 5.902], [4.72, 2.55, 5.89], [4.718, 0.587, 5.912], [4.718, 5.107, 7.695], [1.569, 5.11, 7.706], [1.569, 10.202, 7.712], [4.719, 10.204, 7.711], [4.714, 8.314, 7.72], [1.575, 8.31, 7.731], [4.728, 3.212, 7.724], [1.579, 3.215, 7.73], [3.146, 5.688, 8.609], [6.279, 5.68, 8.625], [6.283, 7.646, 8.608], [3.157, 2.539, 8.604], [3.143, 0.578, 8.636], [6.287, 0.589, 8.643], [0.008, 2.546, 8.618], [3.153, 7.65, 8.625], [3.163, 5.101, 10.382], [6.253, 5.095, 10.412], [0.007, 8.323, 10.422], [3.129, 10.192, 10.424], [6.289, 10.203, 10.436], [3.202, 3.22, 10.433], [0.009, 3.212, 10.469], [3.155, 8.31, 10.48], [1.563, 5.626, 11.263], [1.57, 0.672, 11.303], [4.686, 5.717, 11.31], [1.571, 7.638, 11.345], [4.688, 0.545, 11.354], [1.631, 2.67, 11.354], [4.738, 2.548, 11.397], [4.758, 7.744, 11.443], [1.608, 4.908, 13.049], [1.651, 0.816, 13.197], [4.644, 10.133, 13.211], [4.555, 5.742, 13.235], [1.123, 7.941, 13.669], [4.882, 2.902, 13.776], [5.032, 7.944, 14.002], [2.363, 2.927, 14.402], [6.205, 4.804, 14.744], [2.553, 6.247, 14.806], [6.187, 0.997, 14.775], [2.575, 9.557, 14.809], [3.879, 1.248, 15.826], [3.918, 4.482, 15.884], [3.802, 7.916, 16.162], [0.792, 9.652, 16.587], [0.74, 2.878, 16.334], [0.806, 6.257, 16.605], [3.119, 9.793, 17.617], [3.062, 2.848, 17.524], [3.126, 6.111, 17.66], [5.638, 1.231, 17.6], [5.654, 4.489, 17.613], [5.688, 7.956, 17.621], [1.604, 1.185, 18.71], [1.631, 4.504, 18.738], [1.754, 7.966, 18.699], [4.834, 9.675, 19.356], [4.762, 2.836, 19.337], [4.865, 6.254, 19.392], [2.515, 9.676, 20.428], [2.461, 2.81, 20.427], [2.504, 6.284, 20.428], [6.216, 1.159, 20.472], [6.211, 4.503, 20.45], [6.266, 8.001, 20.469], [3.91, 1.151, 21.566], [3.871, 4.549, 21.493], [3.945, 7.97, 21.563], [0.837, 9.648, 22.213], [0.733, 2.847, 22.205], [0.774, 6.263, 22.155], [3.122, 9.639, 23.281], [3.079, 2.884, 23.285], [3.076, 6.264, 23.239], [5.653, 1.097, 23.283], [5.602, 4.607, 23.215], [5.672, 7.953, 23.347], [1.711, 1.225, 24.41], [1.607, 4.555, 24.31], [1.676, 7.933, 24.46]]}, "structure_relaxed_in_r2scan": {"lattice_angstrom": [[6.291, 0.0, 0.0], [0.0, 10.195, 0.0], [-2.214, -2.889, 40.72]], "species": ["Ge", "Ge", "Ge", "Rh", "Rh", "Rh", "Rh", "Rh", "Ge", "Rh", "Ge", "Ge", "Ge", "Ge", "Al", "Al", "N", "N", "N", "Al", "N", "Al", "N", "N", "Ga", "N", "Ga", "Ga", "Ga", "N", "Al", "N", "N", "N", "Al", "Al", "N", "Al", "N", "N", "N", "N", "Ga", "Ga", "Ga", "Ga", "Al", "N", "Al", "N", "Al", "N", "Al", "N", "Ga", "N", "Ga", "N", "Ga", "N", "Ga", "N", "Al", "N", "Al", "N", "Al", "N", "Al", "N", "Ga", "N", "Ga", "N", "Ga", "N", "Ga", "N", "Al", "N", "Al", "N", "Al", "N", "Al", "N", "Ga", "N", "Ga", "N", "Ga", "N", "Ga", "N", "Al", "N", "Al", "N", "Al", "N", "Al", "N", "Ga", "N", "Ga", "N", "Ga", "N", "Ga", "N", "Al", "N", "Al", "N", "Al", "N", "Al", "N", "Ga", "N", "Ga", "N", "Ga", "N", "Ga", "N", "Al", "Al", "Al", "Al", "N", "N", "N", "N", "N", "N", "Ga", "Ga", "N", "N", "Ga", "Ga", "Al", "Al", "N", "Al", "Al", "N", "N", "N", "N", "N", "N", "Ga", "N", "Ga", "Ga", "Ga", "Ge", "Ge", "Ge", "Ge", "Ge", "Ge", "Rh", "Rh", "Rh", "Rh", "Rh", "Rh", "Ge", "Ge", "Ge", "Ge", "Ge", "Ge", "Rh", "Rh", "Rh", "Rh", "Rh", "Rh", "Ge", "Ge", "Ge", "Ge", "Ge", "Ge", "Rh", "Rh", "Rh", "Rh", "Rh", "Rh", "Ge", "Ge", "Ge", "Ge", "Ge", "Ge", "Rh", "Rh", "Rh", "Rh", "Rh", "Rh", "Ge", "Ge", "Ge"], "cartesian_positions_angstrom": [[0.724, 5.715, -15.807], [0.699, 9.222, -15.74], [0.837, 2.284, -15.673], [1.926, 7.458, -14.716], [4.758, 2.426, -14.679], [2.129, 4.112, -14.623], [4.701, 9.036, -14.696], [2.288, 0.498, -14.34], [6.139, 0.604, -13.68], [4.61, 5.52, -13.502], [0.024, 3.686, -13.345], [6.202, 7.484, -13.267], [3.015, 2.496, -13.09], [3.507, 7.711, -13.06], [3.084, 10.25, -11.44], [3.234, 5.095, -11.433], [0.014, 8.253, -11.389], [0.013, 3.303, -11.36], [3.142, 3.184, -11.305], [6.278, 10.155, -11.32], [3.193, 8.358, -11.307], [6.176, 5.198, -11.276], [1.592, 5.69, -10.527], [4.684, 0.584, -10.476], [4.754, 2.542, -10.483], [1.546, 0.585, -10.43], [1.598, 7.633, -10.482], [1.535, 2.556, -10.454], [4.744, 7.657, -10.379], [4.672, 5.722, -10.296], [1.581, 5.113, -8.661], [4.725, 3.195, -8.637], [1.567, 3.22, -8.637], [1.579, 8.3, -8.65], [4.702, 10.224, -8.631], [1.572, 10.198, -8.625], [4.73, 8.337, -8.593], [4.708, 5.089, -8.559], [6.286, 0.587, -7.724], [3.135, 0.588, -7.716], [0.016, 5.682, -7.713], [3.128, 5.682, -7.698], [3.141, 2.548, -7.733], [0.004, 2.549, -7.718], [3.147, 7.645, -7.717], [0.013, 7.645, -7.714], [3.145, 0.011, -5.902], [3.144, 8.311, -5.902], [3.138, 5.104, -5.894], [3.146, 3.209, -5.908], [-0.001, 0.01, -5.906], [0.004, 8.31, -5.9], [0.007, 5.106, -5.9], [-0.0, 3.212, -5.901], [1.573, 7.647, -4.994], [1.573, 5.681, -4.994], [1.573, 2.55, -4.994], [1.573, 0.584, -4.994], [4.718, 7.647, -4.994], [4.718, 5.681, -4.994], [4.718, 2.55, -4.994], [4.718, 0.584, -4.994], [4.718, 0.012, -3.178], [4.718, 8.314, -3.178], [4.718, 5.109, -3.178], [4.718, 3.217, -3.178], [1.573, 0.012, -3.178], [1.573, 8.314, -3.178], [1.573, 5.109, -3.178], [1.573, 3.217, -3.178], [3.145, 7.647, -2.27], [3.145, 5.681, -2.27], [3.145, 2.55, -2.27], [3.145, 0.584, -2.27], [0.0, 7.647, -2.27], [0.0, 5.681, -2.27], [0.0, 2.55, -2.27], [0.0, 0.584, -2.27], [0.0, 0.012, -0.454], [0.0, 8.314, -0.454], [0.0, 5.109, -0.454], [0.0, 3.217, -0.454], [3.145, 0.012, -0.454], [3.145, 8.314, -0.454], [3.145, 5.109, -0.454], [3.145, 3.217, -0.454], [4.718, 7.647, 0.454], [4.718, 5.681, 0.454], [4.718, 2.55, 0.454], [4.718, 0.584, 0.454], [1.573, 7.647, 0.454], [1.573, 5.681, 0.454], [1.573, 2.55, 0.454], [1.573, 0.584, 0.454], [1.573, 0.012, 2.27], [1.573, 8.314, 2.27], [1.573, 5.109, 2.27], [1.573, 3.217, 2.27], [4.718, 0.012, 2.27], [4.718, 8.314, 2.27], [4.718, 5.109, 2.27], [4.718, 3.217, 2.27], [0.0, 7.647, 3.178], [0.0, 5.681, 3.178], [0.0, 2.55, 3.178], [0.0, 0.584, 3.178], [3.145, 7.647, 3.178], [3.145, 5.681, 3.178], [3.145, 2.55, 3.178], [3.145, 0.584, 3.178], [3.145, 0.012, 4.994], [3.145, 8.314, 4.994], [3.145, 5.109, 4.994], [3.145, 3.217, 4.994], [0.0, 0.012, 4.994], [0.0, 8.314, 4.994], [0.0, 5.109, 4.994], [0.0, 3.217, 4.994], [1.574, 7.65, 5.905], [1.571, 5.687, 5.901], [1.572, 2.553, 5.904], [1.571, 0.589, 5.902], [4.716, 7.649, 5.897], [4.718, 5.686, 5.895], [4.721, 2.552, 5.904], [4.718, 0.59, 5.9], [4.718, 5.109, 7.704], [1.569, 5.114, 7.715], [1.567, 10.206, 7.715], [4.717, 10.209, 7.713], [4.713, 8.317, 7.707], [1.575, 8.312, 7.724], [4.734, 3.214, 7.724], [1.582, 3.218, 7.722], [3.148, 5.696, 8.602], [6.28, 5.685, 8.62], [6.28, 7.65, 8.618], [3.157, 2.546, 8.623], [3.142, 0.587, 8.617], [6.286, 0.598, 8.626], [0.018, 2.555, 8.646], [3.155, 7.657, 8.639], [3.164, 5.112, 10.395], [6.258, 5.106, 10.43], [-0.003, 8.33, 10.407], [3.122, 10.202, 10.423], [6.284, 10.21, 10.434], [3.209, 3.229, 10.424], [0.036, 3.223, 10.477], [3.158, 8.321, 10.466], [1.568, 5.645, 11.256], [1.562, 0.678, 11.274], [4.69, 5.742, 11.303], [1.568, 7.666, 11.357], [4.686, 0.56, 11.325], [1.657, 2.69, 11.424], [4.75, 2.563, 11.404], [4.758, 7.757, 11.458], [1.608, 4.967, 13.068], [1.63, 0.78, 13.185], [4.611, 10.136, 13.19], [4.565, 5.772, 13.249], [1.125, 7.966, 13.654], [4.813, 2.897, 13.771], [5.041, 7.97, 14.016], [2.27, 2.915, 14.222], [6.174, 4.764, 14.738], [2.552, 6.31, 14.81], [6.138, 0.99, 14.763], [2.575, 9.554, 14.806], [3.866, 1.245, 15.823], [3.89, 4.494, 15.86], [3.774, 7.94, 16.192], [0.781, 9.667, 16.586], [0.758, 2.865, 16.337], [0.78, 6.244, 16.61], [3.108, 9.821, 17.598], [3.059, 2.854, 17.489], [3.12, 6.097, 17.627], [5.62, 1.25, 17.589], [5.633, 4.46, 17.597], [5.676, 7.969, 17.602], [1.586, 1.205, 18.677], [1.609, 4.506, 18.699], [1.745, 7.969, 18.651], [4.82, 9.683, 19.349], [4.739, 2.842, 19.334], [4.856, 6.252, 19.38], [2.494, 9.681, 20.395], [2.444, 2.822, 20.404], [2.487, 6.283, 20.391], [6.219, 1.172, 20.461], [6.215, 4.498, 20.444], [6.274, 8.01, 20.448], [3.918, 1.155, 21.516], [3.878, 4.561, 21.463], [3.966, 7.98, 21.486], [0.826, 9.673, 22.204], [0.758, 2.849, 22.207], [0.772, 6.255, 22.149], [3.122, 9.614, 23.232], [3.072, 2.864, 23.255], [3.088, 6.347, 23.188], [5.628, 1.145, 23.271], [5.59, 4.565, 23.218], [5.667, 7.951, 23.319], [1.694, 1.194, 24.385], [1.612, 4.598, 24.277], [1.645, 7.959, 24.427]]}}], "notes_on_the_results": {"notes": ["the search could add or remove atoms at the chemical potentials given, as if from a reservoir, and the interface energy includes what that gained; had the two crystals been their only source, with pure elements left over or the alloy's proportions shifted, the same cells would give 2.53 J/m², or less if those elements reacted in turn", "the learned potential has this contact's own cell up to 4% from r²SCAN's, so its choice of cells, and the strain energy that the interface energy rests on, are less sure"]}, "run_times": ["structure search with the learned potential PET-MAD (209 atoms): 1,142 s on 16 vCPUs (AMD EPYC).", "r²SCAN relaxation in our DFT code (209 atoms): 675 s on 16 vCPUs (AMD EPYC).", "r²SCAN single point in our DFT code (209 atoms): 2,248 s on 16 vCPUs (AMD EPYC)."]}